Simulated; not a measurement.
{"formula": "InO", "space_group": "I4/mmm", "property": "Seebeck coefficient against doping and temperature", "of": {"carriers": "electrons"}, "method": {"name": "Boltzmann equation at a constant relaxation time, on r²SCAN's bands with spin–orbit coupling", "program": "The DFT code and BoltzTraP2 26.3.1"}, "notes": ["BoltzTraP2 interpolated the bands from 187 k-points that symmetry leaves distinct, and misses further points near the edges by about 1 meV.", "Each mass is that of one parabolic band with as many electrons and the same conductivity or Seebeck coefficient.", "The values without an axis are for grains of all orientations side by side.", "While one sign of carrier conducts, the coefficient depends on how the relaxation time changes with energy, and not on its length. The second set of values has scattering in proportion to the density of states, which in doped crystals missed measurements by more, nearly always falling short, and sometimes had the wrong sign.", "The highest power factor is sought among the dopings of 10¹⁷ to 10²¹ per cm³ that give the coefficient the carriers' own sign, and leave the Fermi level within 0.5 eV of the gap.", "Doping only moves the Fermi level in the static crystal's bands, which is crude at 10²¹ per cm³. Phonon drag and polarons are left out, and whether the crystal can be so doped or so heated isn't calculated.", "The remaining notes are on the crystal's structure and ground state.", "The gap of an oxide of Zn, Cd, In or tetravalent Sn in r²SCAN is often half the real one."], "caution": "Some of these results are doubtful; see the notes after them.", "values": {"net_doping_per_cm3": [1e+18, 1e+19, 1e+20, 1e+21], "seebeck_coefficient_microvolt_per_K": {"300 K": [-273, -106, -28, null], "600 K": [-363, -178, -55, null], "900 K": [-417, -228, -82, null]}, "seebeck_coefficient_with_scattering_by_density_of_states_microvolt_per_K": {"300 K": [-225, -71, -11, null], "600 K": [-310, -130, -24, null], "900 K": [-362, -174, -39, null]}, "seebeck_coefficient_by_axis_microvolt_per_K": {"a": {"300 K": [-276, -109, -29, null], "600 K": [-367, -182, -58, null], "900 K": [-423, -232, -86, null]}, "c": {"300 K": [-272, -105, -27, null], "600 K": [-361, -176, -53, null], "900 K": [-413, -224, -78, null]}}, "conductivity_over_relaxation_time_1e18_per_ohm_m_s": {"300 K": [0.18, 1.7, 13, null], "600 K": [0.16, 1.6, 13, null], "900 K": [0.15, 1.5, 12, null]}, "conductivity_over_relaxation_time_by_axis_1e18_per_ohm_m_s": {"a": {"300 K": [0.1, 1.0, 8.4, null], "600 K": [0.099, 0.97, 8.3, null], "900 K": [0.095, 0.93, 8.1, null]}, "c": {"300 K": [0.32, 3.0, 22, null], "600 K": [0.29, 2.8, 21, null], "900 K": [0.27, 2.6, 21, null]}}, "undoped_seebeck_coefficient_microvolt_per_K": {"600 K": -332, "900 K": -229}, "undoped_seebeck_coefficient_with_scattering_by_density_of_states_microvolt_per_K": {"600 K": -881, "900 K": -592}, "undoped_seebeck_coefficient_by_axis_microvolt_per_K": {"a": {"600 K": -840, "900 K": -560}, "c": {"600 K": -108, "900 K": -73}}, "undoped_conductivity_over_relaxation_time_1e18_per_ohm_m_s": {"600 K": 0.00018, "900 K": 0.01}, "undoped_conductivity_over_relaxation_time_by_axis_1e18_per_ohm_m_s": {"a": {"600 K": 8.4e-05, "900 K": 0.005}, "c": {"600 K": 0.00038, "900 K": 0.021}}, "undoped_carriers_of_each_sign_per_cm3": {"600 K": 790000000000000.0, "900 K": 4.9e+16}, "fermi_level_above_the_conduction_band_bottom_eV": {"300 K": [-0.01, 0.08, 0.37, null], "600 K": [-0.09, 0.06, 0.36, null], "900 K": [-0.19, 0.01, 0.35, null]}, "conductivity_mass_in_electron_masses": {"300 K": [0.16, 0.17, 0.22, null], "600 K": [0.17, 0.18, 0.22, null], "900 K": [0.18, 0.19, 0.23, null]}, "seebeck_mass_in_electron_masses": {"300 K": [0.18, 0.18, 0.2, null], "600 K": [0.18, 0.18, 0.2, null], "900 K": [0.19, 0.19, 0.2, null]}, "highest_power_factor_over_relaxation_time_1e10_W_per_m_K2_s": {"300 K": 1.9, "600 K": 5.2, "900 K": 9.3}, "doping_at_that_power_factor_per_cm3": {"300 K": 6e+18, "600 K": 2e+19, "900 K": 4e+19}, "seebeck_coefficient_at_that_power_factor_microvolt_per_K": {"300 K": -137, "600 K": -138, "900 K": -137}, "gap_of_these_bands_eV": 1.08}, "structure": {"cell": {"a": 3.914, "c": 9.507}, "sites": [["In", "4e", 0, 0, 0.1458], ["O", "4d", 0, 0.5, 0.25]], "relaxed_in": "r²SCAN", "starting_structure": "a calculated one from the Alexandria database"}, "ground_state": {"method": "r²SCAN", "program": "dft", "energy_above_hull_meV_per_atom": 0, "magnetic_order": "none"}, "notes_on_the_results": {"notes": ["The bands have a gap of 1.08 eV, against a gap of 1.07 eV without spin–orbit coupling.", "Within 0.3 eV of their bottom, the conduction bands have minima at the zone-boundary point k = (0, 0, 1) (one valley). Here k is in the reciprocal axes of the conventional cell. Valleys with a barrier of under 15 meV between them count as one.", "The undoped values hang on the gap, and the coefficient above all on the assumption that electrons and holes have the same relaxation time. At 600 and 900 K they hold only for a perfect crystal, since a real one's defects can outnumber so few carriers. At 600 K the coefficient can be tens of μV/K off, since the sums count no state over 18 kT from the Fermi level. At 300 K the gap is too wide for the sums to give them.", "A null Seebeck coefficient at one doping is where the Fermi level would lie over 0.5 eV beyond the gap, which wasn't calculated."], "on_the_method": {"known_error": "In our only tests with gaps over 1 eV in r²SCAN, on three oxides and TiCoSb, whose gaps reach 2.2 eV, it fell short of all 14 measured coefficients, typically by a third."}}, "run_times": {"this_property": ["r²SCAN+SOC single point with band energies, 4 runs (4 atoms, 128 k-points): from 7 s (bands at 30 k-points) to 12 s (bands at 60 k-points) on 4 vCPUs (AMD EPYC), summing to 39 s.", "BoltzTraP2, band interpolation and Boltzmann transport (4 atoms, 3 bands, 187 irreducible k-points): 14 s on 4 vCPUs (Intel Xeon).", "BoltzTraP2, band interpolation and search for valleys (4 atoms, 3 bands, 187 irreducible k-points): 11 s on 4 vCPUs (Intel Xeon).", "Together these used 4.3 vCPU-minutes."]}}